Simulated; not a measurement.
{"formula": "BaGaNbO5", "space_group": "C2/c", "property": "Seebeck coefficient against doping and temperature", "of": {"carriers": "electrons"}, "method": {"name": "Boltzmann equation at a constant relaxation time, on r²SCAN's bands with spin–orbit coupling", "program": "The DFT code and BoltzTraP2 26.3.1", "known_error": "In our only tests with gaps over 1 eV in r²SCAN, on three oxides and TiCoSb, whose gaps reach 2.2 eV, it fell short of all 14 measured coefficients, typically by a third."}, "notes": ["BoltzTraP2 interpolated the bands from 262 k-points that symmetry leaves distinct, and misses further points near the edges by about 1 meV.", "Each mass is that of one parabolic band with as many electrons and the same conductivity or Seebeck coefficient.", "The values without an axis are for grains of all orientations side by side. In so low a symmetry the axes are the conductivity's principal ones, which are found anew at each doping and temperature.", "While one sign of carrier conducts, the coefficient depends on how the relaxation time changes with energy, and not on its length. The second set of values has scattering in proportion to the density of states, which in doped crystals missed measurements by more, nearly always falling short, and sometimes had the wrong sign.", "Doping only moves the Fermi level in the static crystal's bands, which is crude at 10²¹ per cm³. Phonon drag and polarons are left out, and whether the crystal can be so doped or so heated isn't calculated.", "The remaining notes are on the crystal's structure and ground state.", "In a wide-gap oxide of Ti, V, Nb, Ta, Mo or W, the gap in r²SCAN is typically 0 to 15% below the measured edge of absorption, by our tests."], "caution": "Some of these results are doubtful; see the notes after them.", "structure": {"cell": {"a": 7.077, "b": 9.462, "c": 7.559, "beta": 113.8}, "sites": [["Ba", "4e", 0, 0.3314, 0.25], ["Ga", "4e", 0, 0.6895, 0.25], ["Nb", "4a", 0, 0, 0], ["O", "4e", 0, 0.0541, 0.25], ["O", "8f", 0.089, 0.1971, 0.5991], ["O", "8f", 0.2073, 0.4323, 0.9064]], "relaxed_in": "r²SCAN", "starting_structure": "a calculated one from the Alexandria database"}, "values": {"net_doping_per_cm3": [1e+18, 1e+19, 1e+20, 1e+21], "seebeck_coefficient_microvolt_per_K": {"300 K": [-569, -374, -205, -82], "600 K": [-702, -504, -312, -141], "900 K": [-763, -565, -368, -183]}, "seebeck_coefficient_with_scattering_by_density_of_states_microvolt_per_K": {"300 K": [-466, -271, -101, -50], "600 K": [-596, -399, -212, -84], "900 K": [-674, -476, -283, -122]}, "seebeck_coefficient_by_axis_microvolt_per_K": {"best conducting": {"300 K": [-586, -392, -221, -91], "600 K": [-720, -522, -329, -154], "900 K": [-777, -579, -382, -194]}, "second": {"300 K": [-543, -348, -178, -49], "600 K": [-653, -456, -262, -82], "900 K": [-704, -505, -309, -121]}, "third": {"300 K": [-528, -332, -159, -42], "600 K": [-639, -442, -250, -83], "900 K": [-698, -500, -304, -125]}}, "conductivity_over_relaxation_time_1e18_per_ohm_m_s": {"300 K": [0.021, 0.21, 1.9, 16], "600 K": [0.017, 0.17, 1.7, 15], "900 K": [0.015, 0.15, 1.5, 14]}, "conductivity_over_relaxation_time_by_axis_1e18_per_ohm_m_s": {"best conducting": {"300 K": [0.04, 0.4, 4.0, 39], "600 K": [0.038, 0.38, 3.8, 37], "900 K": [0.036, 0.36, 3.6, 35]}, "second": {"300 K": [0.014, 0.13, 1.2, 6.9], "600 K": [0.0083, 0.083, 0.78, 5.2], "900 K": [0.0056, 0.056, 0.54, 4.0]}, "third": {"300 K": [0.0089, 0.087, 0.72, 3.3], "600 K": [0.0047, 0.047, 0.43, 2.6], "900 K": [0.0031, 0.031, 0.29, 2.1]}}, "fermi_level_above_the_conduction_band_bottom_eV": {"300 K": [-0.1, -0.04, 0.03, 0.15], "600 K": [-0.27, -0.15, -0.03, 0.13], "900 K": [-0.48, -0.3, -0.12, 0.09]}, "conductivity_mass_in_electron_masses": {"300 K": [1.3, 1.4, 1.4, 1.7], "600 K": [1.6, 1.6, 1.7, 1.9], "900 K": [1.9, 1.9, 1.9, 2.1]}, "seebeck_mass_in_electron_masses": {"300 K": [1.8, 1.8, 2.2, 2.9], "600 K": [2.5, 2.5, 2.6, 2.8], "900 K": [2.7, 2.7, 2.7, 2.8]}, "highest_power_factor_over_relaxation_time_1e10_W_per_m_K2_s": {"300 K": 13, "600 K": 30, "900 K": 46}, "doping_at_that_power_factor_per_cm3": {"300 K": 5e+20, "600 K": 9e+20, "900 K": 1e+21}, "seebeck_coefficient_at_that_power_factor_microvolt_per_K": {"300 K": -116, "600 K": -149, "900 K": -183}, "gap_of_these_bands_eV": 3.41}, "ground_state": {"method": "r²SCAN", "program": "dft", "energy_above_hull_meV_per_atom": 33, "magnetic_order": "none"}, "notes_on_the_results": {"notes": ["The bands have a gap of 3.41 eV, against a gap of 3.42 eV without spin–orbit coupling.", "Within 0.3 eV of their bottom, the conduction bands have minima at Γ (one valley) and at Γ (one valley, 0.26 eV higher).", "The highest power factor is sought among the dopings of 10¹⁷ to 10²¹ per cm³ that give the coefficient the carriers' own sign, and leave the Fermi level within 0.5 eV of the gap. At 900 K it is still rising at one of those limits."]}, "run_times": {"this_property": ["r²SCAN+SOC single point with band energies, 3 runs (16 atoms, 45 k-points): from 18 s (bands at 13 k-points) to 1.9 min (bands at 226 k-points) on 16 vCPUs (Intel Xeon), summing to 2.9 min.", "BoltzTraP2, band interpolation and Boltzmann transport (16 atoms, 17 bands, 262 irreducible k-points): 8 s on 4 vCPUs (Intel Xeon).", "BoltzTraP2, band interpolation and search for valleys (16 atoms, 17 bands, 262 irreducible k-points): 3 s on 4 vCPUs (Intel Xeon).", "Together these used 47 vCPU-minutes."]}}